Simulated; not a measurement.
{"formula": "K4Hf5O12", "space_group": "P-3m1", "property": "spin–orbit splittings at the band edges", "method": {"name": "r²SCAN with spin–orbit coupling", "program": "dft", "known_error": "In our tests on 11 semiconductors with no atom heavier than tellurium, r²SCAN's split-off energies were typically 5% under the measured ones (in Carrier and Wei, arXiv:cond-mat/0403409), while its gaps are usually too narrow, and its spin splittings have had only one test against measurement (Sakano et al., arXiv:1205.3005)."}, "notes": ["The bands, and so the gap, were made self-consistent with spin–orbit coupling, with no atom moved.", "The crystal has an inversion, which with time reversal keeps every level twofold, so no band's spins are split.", "The remaining notes are on the crystal's structure and ground state.", "The gap in r²SCAN is typically 20 to 30% too narrow, by our tests."], "structure": {"cell": {"a": 5.786, "c": 10.372}, "sites": [["K", "2c", 0, 0, 0.3221], ["K", "2d", "1/3", "2/3", 0.1126], ["Hf", "1a", 0, 0, 0], ["Hf", "2d", "1/3", "2/3", 0.4762], ["Hf", "2d", "1/3", "2/3", 0.7835], ["O", "6i", 0.1651, 0.8349, 0.8787], ["O", "6i", 0.4904, 0.5096, 0.6227]], "relaxed_in": "r²SCAN", "starting_structure": "a calculated one from the Materials Project"}, "values": {"r²SCAN_gap_without_the_coupling_eV": 3.8, "r²SCAN_gap_with_the_coupling_eV": 3.8, "valence_top_at": "Γ", "conduction_bottom_at": "Γ", "valence_spin_splitting_meV": 0, "valence_spin_splitting_coefficient_α_eV_Å": 0, "conduction_spin_splitting_meV": 0, "conduction_spin_splitting_coefficient_α_eV_Å": 0}, "ground_state": {"method": "r²SCAN", "program": "dft", "energy_above_hull_meV_per_atom": 0, "magnetic_order": "none"}, "notes_on_the_results": {"notes": ["Without the coupling, neither edge is a threefold level that lies clear of the other bands, so no split-off energy is given."]}, "run_times": {"this_property": ["r²SCAN+SOC single point with band energies (21 atoms, 36 k-points, with a search for the band edges over many further k-points): 23 s on 16 vCPUs (AMD EPYC)."]}}